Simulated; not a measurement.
{"formula": "Sr2SmSbO6", "space_group": "P2_1/c", "property": "surface energy and band edges", "of": {"face": "(0 1 0)", "termination": "O, with O at 0.20 Å and SrO at 1.16 Å beneath it as cut"}, "method": {"name": "r²SCAN on a slab, with HSE06 for the band edges that are marked so", "program": "our DFT code", "known_error": "In our tests on ten faces, ionisation energies were on average 0.4 eV off in HSE06 and 0.8 in r²SCAN, and up to 1.1 and 1.7 too low (MgO), and seven faces' affinities 0.3 and 0.4 eV off on average, and up to 0.9 and 1.2; the surface energy is untested."}, "notes": ["The band edges are the crystal's own, and leave out the face's states in the gap.", "The cut breaks 12.3 Sr–O (2.65 to 2.81 Å), 4.1 Sb–O (2.00 Å) and 4.1 Sm–O (2.29 Å) bonds per nm², for the two new faces together.", "The band edges leave out the 4f levels of Sm, which may really lie in the gap and set the ionisation energy or the affinity.", "The slab is bare and stoichiometric. A learned potential (PET-OMat) chose its cut and starting positions, from which r²SCAN relaxed it, with its middle held. A reconstruction may have been missed.", "The values leave out spin–orbit coupling.", "The remaining notes are on the crystal's structure and ground state.", "Sm is calculated as trivalent, with its 4f electrons held in the core, so their moment and levels are left out. Its PAW file is pslibrary's, regenerated with an added f projector that was set by agreement with VASP.", "Sm's empty 4f level may really lie below the conduction band, and narrow the gap.", "The gap in r²SCAN is usually too narrow, unless a real 4f level lies inside it.", "The ground state's values with spin–orbit coupling are our DFT code's without it, plus the changes that VASP finds in r²SCAN, since our DFT code can't add it with our PAW files that hold 4f electrons in the core."], "caution": "The crystal's structure or ground state is in some doubt; see the notes after the results.", "structure": {"cell": {"a": 5.859, "b": 5.948, "c": 10.159, "beta": 124.89}, "sites": [["Sr", "4e", 0.2602, 0.0388, 0.7503], ["Sm", "2a", 0, 0, 0], ["Sb", "2d", 0.5, 0, 0.5], ["O", "4e", 0.1845, 0.0268, 0.2691], ["O", "4e", 0.2714, 0.6933, 0.0429], ["O", "4e", 0.3582, 0.2276, 0.0473]], "relaxed_in": "r²SCAN", "starting_structure": "a calculated one from the Materials Project", "slab": {"atoms": 60, "thickness_A": 17.8, "surface_cell": {"a": 5.86, "b": 8.33, "gamma": 90.3}}}, "values": {"surface_energy_J_per_m2": 1.28, "ionisation_energy_eV": 6.4, "electron_affinity_eV": 1.76, "ionisation_energy_hse06_eV": 7.15, "electron_affinity_hse06_eV": 1.52, "gap_at_face_eV": 2.92, "filled_surface_states_above_valence_top_eV": 0.63, "empty_surface_states_below_conduction_bottom_eV": 1.09, "tensile_surface_stress_averaged_over_directions_N_per_m": 0.7, "outer_atoms_move_out_from_slab_middle_A": {"O": -0.39}}, "ground_state": {"method": "r²SCAN", "program": "our DFT code", "energy_above_hull_meV_per_atom": 0, "magnetic_order_without_4f_moments": "none"}, "notes_on_the_results": {"notes": ["The remaining notes are on the crystal's structure and ground state.", "Learned potentials relaxed some other structures of this formula and put them higher, and DFT didn't calculate them, so one may still be lower."]}, "run_times": {"this_property": ["The learned potential PET-OMat, first guess at the structure, which DFT may not use (20 atoms): 9 s on 4 vCPUs (AMD EPYC).", "The learned potential PET-OMat, screening and relaxations of candidate slabs, 3 runs (at most 128 atoms): from 81 s (1 face) to 10 min (14 faces) on 16 vCPUs (AMD EPYC), summing to 13 min.", "Our DFT code, r²SCAN single point, 8 runs (cell with vacuum): from 17 s (40 atoms, 9 k-points) to 39 s (60 atoms, 16 k-points) on 16 vCPUs (AMD EPYC), summing to 3.9 min.", "Our DFT code, r²SCAN single point, 5 runs: from 13 s (20 atoms, 60 k-points) to 41 s (40 atoms, 6 k-points, cell with vacuum) on 4 vCPUs (AMD EPYC), summing to 2.0 min.", "Our DFT code, r²SCAN relaxation in a fixed cell, 6 runs (cell with vacuum): from 22 s (40 atoms, 6 k-points, 5 steps) to 38 s (60 atoms, 6 k-points, 8 steps) on 16 vCPUs (AMD EPYC), summing to 3.0 min.", "Our DFT code, r²SCAN single point with band energies, 3 runs (60 atoms, cell with vacuum): from 74 s (12 k-points, bands at 29 k-points) to 96 s (16 k-points, bands at 38 k-points) on 16 vCPUs (AMD EPYC), summing to 4.1 min.", "Our DFT code, r²SCAN single point with band energies, 2 runs (20 atoms, 24 k-points, bands at 1 k-point): 10 to 15 s each on 4 vCPUs (AMD EPYC).", "Our DFT code, HSE06 single point with band energies (20 atoms, 24 k-points, bands at 3 k-points): 88 s on 16 vCPUs (AMD EPYC).", "Our DFT code, HSE06 single point, 3 runs (40 atoms, cell with vacuum): from 9.7 min (9 k-points) to 14 min (6 k-points) on 16 vCPUs (AMD EPYC), summing to 36 min.", "Together these used 17 vCPU-hours.", "These runs were for 3 cuts of its faces together."]}}